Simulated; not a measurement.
{"formula": "Fe6GeSi", "space_group": "P4/mmm", "property": "magnetic moments under pressure", "method": {"name": "r²SCAN, from cells of slightly less and more volume with the shape and atoms relaxed, at 0 K", "program": "dft", "known_error": "In our tests of r²SCAN on three strongly magnetic metals, the net moment's fall with pressure was within 12% of the measured one in two of them, but three times too small in YFe₂, and in 29 crystals whose d ln m/d ln V was 1 or more, another meta-GGA found no magnetic order in half, and typically differed by a factor of two in the rest."}, "notes": ["The remaining notes are on the crystal's structure and ground state.", "r²SCAN puts the magnetic metals Cr, Fe and Co too low in energy beside many of their compounds, so one that has been made can seem unstable, most of all where that element is among its competing phases.", "r²SCAN can give a metal moments that are too large, or that the real one lacks, and can choose the wrong order."], "caution": "Some of these results are doubtful; see the notes after them.", "values": {"log_moment_slope_with_log_volume": 0.94, "hydrostatic_bulk_modulus_GPa": 147}, "structure": {"cell": {"a": 4.167, "c": 5.363}, "sites": [["Fe", "1a", 0, 0, 0], ["Fe", "1d", 0.5, 0.5, 0.5], ["Fe", "4i", 0, 0.5, 0.2419], ["Ge", "1b", 0, 0, 0.5], ["Si", "1c", 0.5, 0.5, 0]], "relaxed_in": "r²SCAN", "starting_structure": "a calculated one from the Open Quantum Materials Database"}, "ground_state": {"method": "r²SCAN", "program": "dft", "energy_above_hull_meV_per_atom": 40, "magnetic_order": "ferromagnetic"}, "notes_on_the_results": {"notes": ["With 2% less and more volume (steps of 0.02 in ln V), and the shape and atoms relaxed, in the same magnetic order, the pressure changes by +3.03 and −2.86 GPa, which is a bulk modulus of 147 GPa. Each 1% of volume changes a by 0.59% and c by −0.18%.", "The integral of the spin density's size, which is 1.98 μB per atom, changes by −1.81% when squeezed and by +1.94% when stretched, so d ln m/d ln V is 0.94. The net moment changes by −0.277 and +0.308 μB per formula unit.", "In this method a strain lowers the structure's energy, so it is mechanically unstable, and these results are for it with its symmetry kept.", "The remaining notes are on the crystal's structure and ground state.", "Another structure of this formula, one built by analogy with a form of Ni₆GeSi, in space group P4/mmm too but with its atoms arranged differently, lies 32 meV per atom below the crystal."]}, "run_times": {"this_property": ["r²SCAN relaxation in a fixed cell, 5 runs (8 atoms, 972 k-points, spin-polarised): from 9 s (1 step) to 17 s (3 steps) on 16 vCPUs (AMD EPYC), summing to 66 s."]}}